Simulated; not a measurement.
{"material": "amorphous SiO₂/largely crystalline HfO₂ with an oxide layer of 50% Ga and 50% Sn", "family": "dipole layers between amorphous silica and largely crystalline hafnia", "design": {"dopant": "Sn", "codopant": "Ga", "share": 50}, "added_cations_1e14_per_cm2": {"Ga": 3.63, "Sn": 3.63}, "method": "Learned potentials made this structure. NEP89 quenched the two films, and PET-MAD relaxed them, and then, with every mass set to 25 u, melted the middle of the stack at 5000 K, held it at 3200 K for 4.5 ps, cooled it to 1400 K in 9 ps and then to 100 K, and relaxed it. r²SCAN at 500 eV (PAW, Γ point, dipole correction) then relaxed it for up to 12 steps, towards 0.12 eV/Å. Atoms tagged 0 stayed where the potentials put them, and those tagged 2 moved as one body. The undoped stacks' and crystalline oxides' values were calculated beforehand in the DFT code, with the same PAW files. A threshold shift is the vacuum step of a blank, which is the same stack with a layer of HfO₂, less this stack's.", "check_against_measurements": "This method missed its check: for six elements, differences between mean shifts were 0.32 V off, where 0.25 was allowed and predicting no change gives 0.44. That supports a large change's direction, and not its size. The other quantities are unchecked. No measured shift was compared for Ga. No measured shift was compared for Sn.", "limits": "There is no silicon channel, gate metal or fixed charge, and the layer was put at the interface by hand. The potentials have no explicit long-range electrostatics. PET-MAD's energies favour large dipoles more than r²SCAN's do, so it probably exaggerates differences between layers. The slab's free faces can set its gap. The melt's height is fixed by an assumed volume for each oxide, which the added thickness mostly repeats.", "note": "This is one small glass. Its step scatters from glass to glass by 0.6 to 1.2 V, depending on the layer, so only the mean of many is a prediction. A state's shares are as the DFT code divides it among the atoms, and another division would give other shares.", "zero_of_the_shifts": "The blank only adds HfO₂ to HfO₂, which should shift nothing, yet its vacuum step lies 0.26 ± 0.05 V from that of the stack with no layer, for an unknown cause. So the zero of these shifts is unsure by about that much, and those from the blank were mostly more negative than the measured ones.", "threshold_shift_of_all_cells_V": {"mean": 0.035, "standard_error": 0.071, "cells": 122, "mean_from_the_stack_with_no_layer": 0.296}, "left_out_of_the_mean_because": "the gap was under 0.2 eV", "r2SCAN": {"vacuum_step_hafnia_less_silica_eV": -2.085, "slab_gap_eV": 0.028, "highest_filled_state_shares": {"O": 0.93, "Si": 0.01, "Hf": 0.02, "Sn": 0.03, "Ga": 0.01}, "lowest_empty_state_shares": {"O": 0.94, "Si": 0.01, "Hf": 0.02, "Sn": 0.03, "Ga": 0.01}, "threshold_shift_V": 0.383, "largest_force_left_eV_per_angstrom": 0.113, "dopants": {"Ga": {"effective_coordination_number": 4.68, "oxygen_bond_angstrom": 1.921, "share_of_its_oxygens_on_Si": 0.16, "share_of_its_oxygens_on_Hf": 0.84}, "Sn": {"effective_coordination_number": 4.65, "oxygen_bond_angstrom": 2.054, "share_of_its_oxygens_on_Si": 0.47, "share_of_its_oxygens_on_Hf": 0.59}}, "Si_O_Si_bridges": 42, "oxygens_on_one_Si": 12, "O_O_bonds": 0}, "structure_from_the_learned_potentials": {"cell_angstrom": [10.5, 10.5, 29.0], "elements": "O O O O O Si Si Si Si O Si Si O O O O O O O O Si Si O O Si Si O O O O Si O O Si Si O O Si O O Si Si Si Si O Si O O O O O O Si Si O O O Si O O O O O Si O O O O O Si O O Hf O Hf Hf Hf Hf O O O O O O O O O O O Hf O O O O O O O O O O O O O O Hf Hf Hf O O O O O Hf Hf Hf O O O O O Hf Hf Hf Hf Hf Hf O Hf O Hf Hf O O O O O Hf Hf O O Hf O O O O O O O O Sn O O O O O O O Sn Ga Ga Sn Sn O O Ga Ga", "tags": "0110100111100100111001010110001111000011111110111000011100000000001110012211112111212112212221211212122112122121212112121221222211221111212221121111111111111111111111", "positions_angstrom": [[1.5, 6.109, 8.684], [10.382, 10.019, 11.902], [7.846, 0.058, 12.222], [9.453, 1.032, 5.357], [7.231, 9.23, 14.467], [4.208, 8.184, 6.362], [9.647, 2.476, 6.152], [10.018, 3.61, 11.58], [7.833, 0.121, 13.843], [3.674, 9.492, 10.669], [7.565, 4.332, 9.725], [3.072, 6.487, 8.551], [7.533, 4.379, 8.053], [1.062, 3.491, 11.016], [8.498, 3.562, 5.739], [2.8, 2.696, 7.676], [2.126, 1.44, 9.886], [3.785, 3.03, 11.121], [8.186, 7.046, 12.392], [9.347, 2.106, 7.715], [7.524, 4.675, 6.467], [1.581, 7.583, 13.598], [7.769, 8.031, 7.796], [2.094, 1.503, 12.495], [6.704, 9.218, 7.826], [0.399, 7.226, 9.0], [9.852, 5.034, 12.257], [3.265, 4.152, 5.592], [8.193, 6.123, 6.082], [9.105, 8.671, 5.556], [2.26, 2.409, 11.196], [5.727, 2.969, 12.924], [8.398, 8.666, 10.478], [6.408, 2.885, 14.422], [9.963, 10.041, 5.868], [0.976, 9.902, 5.349], [5.645, 8.907, 6.641], [2.952, 1.328, 8.541], [5.467, 0.963, 11.101], [1.919, 6.017, 13.802], [8.463, 7.052, 10.781], [2.6, 8.257, 10.627], [8.968, 10.057, 11.141], [5.344, 2.604, 11.38], [9.911, 6.698, 10.146], [2.338, 2.895, 6.12], [9.095, 0.574, 9.868], [3.447, 6.951, 10.071], [7.451, 5.927, 10.156], [3.351, 7.867, 7.715], [0.69, 3.065, 5.987], [9.98, 10.101, 7.491], [4.397, 5.188, 6.23], [4.923, 10.334, 10.037], [5.926, 9.269, 9.298], [5.473, 2.934, 15.762], [5.934, 4.643, 6.027], [2.359, 10.478, 5.964], [3.961, 5.355, 7.798], [3.424, 9.337, 5.542], [2.252, 0.192, 7.596], [2.692, 1.472, 5.37], [4.458, 0.77, 8.804], [8.807, 7.499, 6.689], [10.143, 7.243, 7.552], [4.354, 6.725, 5.615], [1.306, 8.464, 9.595], [8.923, 3.65, 10.313], [6.301, 3.47, 10.345], [9.003, 0.622, 8.272], [7.481, 0.161, 7.842], [1.96, 7.974, 12.064], [3.892, 4.986, 23.222], [5.042, 3.235, 23.647], [7.801, 8.328, 19.384], [5.412, 3.14, 17.719], [8.949, 8.597, 15.803], [0.328, 7.233, 18.244], [10.292, 3.245, 23.651], [9.755, 8.873, 19.2], [4.015, 6.635, 19.626], [8.796, 3.985, 17.666], [2.6, 3.243, 23.598], [0.826, 3.31, 16.571], [5.362, 4.986, 21.833], [6.512, 3.25, 19.764], [6.65, 5.219, 17.688], [5.361, 8.488, 21.83], [10.288, 10.244, 23.646], [3.2, 8.314, 16.327], [7.846, 10.242, 23.596], [7.888, 8.492, 21.639], [5.363, 1.489, 21.828], [0.061, 9.131, 16.858], [2.597, 10.24, 23.593], [9.157, 3.276, 19.973], [9.337, 0.0, 14.494], [2.641, 1.495, 21.638], [1.707, 3.157, 19.928], [2.639, 8.493, 21.634], [1.71, 6.624, 16.681], [5.039, 10.238, 23.643], [5.037, 6.736, 23.646], [9.421, 1.205, 18.437], [2.368, 2.023, 16.175], [1.227, 10.244, 22.12], [2.743, 1.276, 19.515], [7.89, 4.99, 21.641], [10.288, 6.741, 23.647], [4.364, 9.949, 16.514], [7.845, 6.745, 23.596], [7.931, 6.799, 14.898], [6.481, 3.239, 22.121], [7.787, 1.56, 19.489], [1.23, 3.245, 22.122], [9.301, 6.878, 16.9], [6.726, 6.61, 20.013], [7.892, 1.494, 21.64], [7.162, 10.209, 20.041], [7.849, 3.242, 23.598], [2.531, 5.149, 19.495], [3.89, 8.488, 23.219], [9.14, 8.491, 23.224], [7.997, 4.932, 19.454], [6.476, 6.738, 22.122], [9.143, 4.991, 23.225], [2.596, 6.743, 23.589], [3.895, 1.488, 23.222], [1.506, 6.888, 20.037], [0.053, 3.079, 18.433], [6.478, 10.24, 22.121], [0.111, 8.493, 21.834], [4.088, 4.591, 18.291], [3.73, 2.064, 17.869], [1.4, 10.323, 20.015], [4.143, 10.446, 19.822], [9.144, 1.494, 23.225], [3.475, 8.576, 19.712], [0.113, 1.497, 21.835], [2.641, 4.988, 21.636], [1.226, 6.742, 22.118], [9.148, 6.538, 19.401], [4.597, 6.988, 16.519], [0.111, 4.992, 21.832], [10.465, 7.749, 13.996], [7.085, 1.403, 14.432], [1.36, 1.261, 17.948], [7.62, 9.103, 17.316], [0.774, 5.063, 18.503], [6.392, 7.424, 13.63], [7.428, 4.12, 14.638], [2.478, 8.543, 14.52], [1.434, 0.831, 14.999], [9.759, 2.355, 12.593], [2.289, 8.611, 18.149], [2.861, 3.65, 15.204], [6.403, 1.274, 17.98], [0.399, 0.85, 13.322], [9.485, 6.19, 13.569], [5.215, 6.433, 18.167], [8.292, 5.18, 16.134], [1.476, 5.03, 15.481], [5.508, 8.472, 18.702], [10.001, 5.071, 15.008], [5.871, 9.965, 17.536], [0.167, 10.283, 18.365]]}, "structure_after_r2SCAN": {"cell_angstrom": [10.5, 10.5, 29.0], "elements": "O O O O O Si Si Si Si O Si Si O O O O O O O O Si Si O O Si Si O O O O Si O O Si Si O O Si O O Si Si Si Si O Si O O O O O O Si Si O O O Si O O O O O Si O O O O O Si O O Hf O Hf Hf Hf Hf O O O O O O O O O O O Hf O O O O O O O O O O O O O O Hf Hf Hf O O O O O Hf Hf Hf O O O O O Hf Hf Hf Hf Hf Hf O Hf O Hf Hf O O O O O Hf Hf O O Hf O O O O O O O O Sn O O O O O O O Sn Ga Ga Sn Sn O O Ga Ga", "tags": "0110100111100100111001010110001111000011111110111000011100000000001110012211112111212112212221211212122112122121212112121221222211221111212221121111111111111111111111", "positions_angstrom": [[1.5, 6.109, 8.684], [10.455, 9.959, 11.853], [7.921, -0.005, 12.19], [9.453, 1.032, 5.357], [7.391, 9.134, 14.409], [4.208, 8.184, 6.362], [9.647, 2.476, 6.152], [10.063, 3.549, 11.491], [7.947, 0.054, 13.799], [3.667, 9.501, 10.655], [7.578, 4.329, 9.691], [3.072, 6.487, 8.551], [7.533, 4.379, 8.053], [1.112, 3.519, 10.967], [8.498, 3.562, 5.739], [2.8, 2.696, 7.676], [2.135, 1.426, 9.899], [3.841, 3.037, 11.065], [8.245, 7.025, 12.334], [9.347, 2.106, 7.715], [7.524, 4.675, 6.467], [1.65, 7.498, 13.532], [7.769, 8.031, 7.796], [2.148, 1.601, 12.499], [6.704, 9.218, 7.826], [0.403, 7.222, 8.985], [9.872, 4.923, 12.283], [3.265, 4.152, 5.592], [8.193, 6.123, 6.082], [9.105, 8.671, 5.556], [2.317, 2.444, 11.15], [5.779, 2.914, 12.863], [8.448, 8.657, 10.417], [6.49, 2.793, 14.32], [9.963, 10.041, 5.868], [0.976, 9.902, 5.349], [5.645, 8.907, 6.641], [2.952, 1.328, 8.541], [5.502, 0.933, 11.081], [1.956, 5.919, 13.655], [8.482, 7.051, 10.708], [2.604, 8.265, 10.589], [9.037, 10.031, 11.09], [5.387, 2.57, 11.318], [9.94, 6.651, 10.15], [2.338, 2.895, 6.12], [9.136, 0.589, 9.867], [3.452, 6.95, 10.071], [7.456, 5.921, 10.135], [3.351, 7.867, 7.715], [0.69, 3.065, 5.987], [9.98, 10.101, 7.491], [4.397, 5.188, 6.23], [4.928, 10.319, 10.014], [5.931, 9.25, 9.299], [5.536, 2.836, 15.641], [5.934, 4.643, 6.027], [2.359, 10.478, 5.964], [3.961, 5.355, 7.798], [3.424, 9.337, 5.542], [2.252, 0.192, 7.596], [2.692, 1.472, 5.37], [4.458, 0.77, 8.804], [8.807, 7.499, 6.689], [10.143, 7.243, 7.552], [4.354, 6.725, 5.615], [1.295, 8.467, 9.585], [8.96, 3.673, 10.27], [6.349, 3.441, 10.311], [9.003, 0.622, 8.272], [7.481, 0.161, 7.842], [1.979, 7.983, 12.037], [4.048, 4.796, 23.039], [5.198, 3.045, 23.464], [8.005, 8.152, 19.24], [5.599, 2.971, 17.594], [9.125, 8.48, 15.655], [0.518, 7.054, 18.082], [10.448, 3.055, 23.468], [9.948, 8.689, 19.046], [4.146, 6.474, 19.51], [8.982, 3.793, 17.492], [2.756, 3.053, 23.414], [1.004, 3.153, 16.373], [5.519, 4.796, 21.65], [6.707, 3.07, 19.592], [6.831, 5.006, 17.53], [5.518, 8.298, 21.647], [10.445, 10.054, 23.462], [3.424, 8.108, 16.235], [8.003, 10.052, 23.413], [8.045, 8.302, 21.456], [5.519, 1.3, 21.645], [0.252, 8.958, 16.727], [2.753, 10.05, 23.41], [9.364, 3.091, 19.803], [9.453, -0.037, 14.451], [2.797, 1.305, 21.455], [1.869, 2.984, 19.73], [2.796, 8.304, 21.45], [1.934, 6.409, 16.552], [5.195, 10.048, 23.46], [5.193, 6.546, 23.462], [9.61, 1.005, 18.288], [2.577, 1.878, 15.998], [1.384, 10.055, 21.937], [2.911, 1.119, 19.34], [8.046, 4.801, 21.458], [10.444, 6.551, 23.464], [4.589, 9.738, 16.37], [8.001, 6.555, 23.413], [8.029, 6.684, 14.81], [6.637, 3.049, 21.938], [7.979, 1.377, 19.332], [1.387, 3.055, 21.939], [9.48, 6.707, 16.723], [6.864, 6.403, 19.77], [8.048, 1.304, 21.457], [7.334, 10.027, 19.84], [8.005, 3.052, 23.414], [2.705, 4.961, 19.341], [4.046, 8.298, 23.036], [9.296, 8.301, 23.041], [8.182, 4.717, 19.293], [6.633, 6.548, 21.938], [9.299, 4.801, 23.042], [2.752, 6.553, 23.406], [4.051, 1.298, 23.038], [1.62, 6.663, 19.85], [0.22, 2.869, 18.247], [6.634, 10.05, 21.938], [0.268, 8.304, 21.651], [4.291, 4.388, 18.227], [3.909, 1.889, 17.687], [1.587, 10.15, 19.812], [4.34, 10.31, 19.608], [9.3, 1.304, 23.042], [3.689, 8.438, 19.579], [0.269, 1.307, 21.651], [2.797, 4.798, 21.453], [1.382, 6.552, 21.934], [9.306, 6.35, 19.172], [4.847, 6.791, 16.472], [0.267, 4.802, 21.649], [10.537, 7.683, 13.973], [7.156, 1.31, 14.372], [1.542, 1.109, 17.748], [7.803, 8.923, 17.209], [0.951, 4.879, 18.283], [6.502, 7.391, 13.565], [7.539, 4.0, 14.54], [2.59, 8.379, 14.492], [1.591, 0.662, 14.872], [9.819, 2.28, 12.493], [2.495, 8.418, 18.009], [2.984, 3.515, 14.975], [6.599, 1.111, 17.805], [0.49, 0.795, 13.231], [9.516, 6.16, 13.511], [5.466, 6.265, 18.166], [8.387, 5.025, 16.029], [1.587, 4.873, 15.298], [5.664, 8.31, 18.573], [10.102, 4.969, 14.892], [6.069, 9.81, 17.448], [0.374, 10.111, 18.22]]}, "run_times": ["melt and quench of 2 cells with the learned potential PET-MAD, 64 runs (166 atoms): 2,485 to 5,979 s each on 4 vCPUs (AMD EPYC, Intel Xeon).", "r²SCAN relaxation, 128 runs (166 atoms): 150 to 1,558 s each on 16 vCPUs (AMD EPYC, Intel Xeon).", "HSE06 single point, 4 runs (166 atoms): 434 to 637 s each on 16 vCPUs (AMD EPYC)."]}